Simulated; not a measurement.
{"series": "Ions by the loss of H from MH(NEt2)2, in the gas", "what_changes": "the central atom, M", "about": "These values are gathered from the members' own records, and the series may have further members that aren't given here. A pair of members is compared in the methods that have both. The methods disagree on it if two put it in opposite orders, each by more than any stated margin, and it's otherwise too close to tell if one is within that margin. Signs are counted likewise. A percentage is null where the mean size is within the margin. Agreement between methods doesn't show that they're right.", "quantities": [{"quantity": "the threshold at 0 K of dissociative attachment, with the electron on what is lost, in eV", "methods_and_checks": ["A threshold is the least energy that an electron has to bring for the parts at rest, with no barrier or resonance calculated, and a negative one means that the step gives out energy. Single points in PySCF, in a triple-zeta basis with diffuse functions (quadruple zeta for CCSD(T)), on ωB97X-D3(BJ) structures, with a shared spin–orbit shift and, unless the value is vertical, zero-point energy. A member may never have been made. Each ion has the lowest form that any start reached. Other isomers weren't searched for, and may lie lower. Thresholds of attachment aren't checked against measurements."], "members": [{"member": "e⁻ + SiH(NEt2)2 → Si(NEt2)2 + H⁻", "ωB97M-V": 1.02, "PBE0-D3(BJ)": 1.38, "r²SCAN-D4": 1.41, "B2GP-PLYP-D3(BJ)": 1.37}, {"member": "e⁻ + PH(NEt2)2 → P(NEt2)2 + H⁻", "ωB97M-V": 2.44, "PBE0-D3(BJ)": 2.47, "r²SCAN-D4": 2.33, "B2GP-PLYP-D3(BJ)": 2.59}, {"member": "e⁻ + AsH(NEt2)2 → As(NEt2)2 + H⁻", "ωB97M-V": 2.06, "PBE0-D3(BJ)": 2.13, "r²SCAN-D4": 2.02, "B2GP-PLYP-D3(BJ)": 2.23}], "agreement": {"margin": 0.05, "all methods": {"on_each_member's_sign": {"agree": 3, "disagree": 0}, "on_each_pair's_order": {"agree": 3, "disagree": 0}}, "PBE0-D3(BJ) against ωB97M-V": {"on_each_member's_sign": {"agree": 3, "disagree": 0}, "on_each_pair's_order": {"agree": 3, "disagree": 0}, "mean_difference": 0.153, "mean_absolute_difference_as_percent_of_the_mean_size": 8.3, "mean_absolute_difference_in_changes_between_members_as_percent_of_their_mean_size": 23.2}, "r²SCAN-D4 against ωB97M-V": {"on_each_member's_sign": {"agree": 3, "disagree": 0}, "on_each_pair's_order": {"agree": 3, "disagree": 0}, "mean_difference": 0.08, "mean_absolute_difference_as_percent_of_the_mean_size": 9.8, "mean_absolute_difference_in_changes_between_members_as_percent_of_their_mean_size": 35.2}, "B2GP-PLYP-D3(BJ) against ωB97M-V": {"on_each_member's_sign": {"agree": 3, "disagree": 0}, "on_each_pair's_order": {"agree": 3, "disagree": 0}, "mean_difference": 0.223, "mean_absolute_difference_as_percent_of_the_mean_size": 12.1, "mean_absolute_difference_in_changes_between_members_as_percent_of_their_mean_size": 14.1}}}, {"quantity": "the threshold at 0 K of dissociative ionisation, in eV", "methods_and_checks": ["A threshold is the least energy that an electron has to bring for the parts at rest, with no barrier or resonance calculated, and a negative one means that the step gives out energy. Single points in PySCF, in a triple-zeta basis with diffuse functions (quadruple zeta for CCSD(T)), on ωB97X-D3(BJ) structures, with a shared spin–orbit shift and, unless the value is vertical, zero-point energy. A member may never have been made. Each ion has the lowest form that any start reached. Other isomers weren't searched for, and may lie lower. The check that follows covers only the members that are marked as within it. On 16 measured thresholds of dissociative ionisation (of halomethanes, three hydrides and three carbonyls), ωB97M-V is off by a mean of 0.25 eV (2.1%), which passes the limit of 3% that was set beforehand, as do its trends."], "members": [{"member": "e⁻ + SiH(NEt2)2 → Si(NEt2)2⁺ + H + 2 e⁻", "ωB97M-V": 8.97, "PBE0-D3(BJ)": 8.9, "r²SCAN-D4": 8.92, "B2GP-PLYP-D3(BJ)": 8.91}, {"member": "e⁻ + PH(NEt2)2 → P(NEt2)2⁺ + H + 2 e⁻", "ωB97M-V": 8.41, "PBE0-D3(BJ)": 8.37, "r²SCAN-D4": 8.32, "B2GP-PLYP-D3(BJ)": 8.26}, {"member": "e⁻ + AsH(NEt2)2 → As(NEt2)2⁺ + H + 2 e⁻", "ωB97M-V": 8.49, "PBE0-D3(BJ)": 8.36, "r²SCAN-D4": 8.3, "B2GP-PLYP-D3(BJ)": 8.26}], "agreement": {"margin": 0.05, "all methods": {"on_each_member's_sign": {"agree": 3, "disagree": 0}, "on_each_pair's_order": {"agree": 2, "disagree": 0, "too_close_to_tell": 1}}, "PBE0-D3(BJ) against ωB97M-V": {"on_each_member's_sign": {"agree": 3, "disagree": 0}, "on_each_pair's_order": {"agree": 2, "disagree": 0, "too_close_to_tell": 1}, "mean_difference": -0.08, "mean_absolute_difference_as_percent_of_the_mean_size": 0.9, "mean_absolute_difference_in_changes_between_members_as_percent_of_their_mean_size": 16.1}, "r²SCAN-D4 against ωB97M-V": {"on_each_member's_sign": {"agree": 3, "disagree": 0}, "on_each_pair's_order": {"agree": 2, "disagree": 0, "too_close_to_tell": 1}, "mean_difference": -0.11, "mean_absolute_difference_as_percent_of_the_mean_size": 1.3, "mean_absolute_difference_in_changes_between_members_as_percent_of_their_mean_size": 25.0}, "B2GP-PLYP-D3(BJ) against ωB97M-V": {"on_each_member's_sign": {"agree": 3, "disagree": 0}, "on_each_pair's_order": {"agree": 2, "disagree": 0, "too_close_to_tell": 1}, "mean_difference": -0.147, "mean_absolute_difference_as_percent_of_the_mean_size": 1.7, "mean_absolute_difference_in_changes_between_members_as_percent_of_their_mean_size": 30.4}}}, {"quantity": "the threshold at 0 K of dissociative attachment, with the electron on what remains, in eV", "methods_and_checks": ["A threshold is the least energy that an electron has to bring for the parts at rest, with no barrier or resonance calculated, and a negative one means that the step gives out energy. Single points in PySCF, in a triple-zeta basis with diffuse functions (quadruple zeta for CCSD(T)), on ωB97X-D3(BJ) structures, with a shared spin–orbit shift and, unless the value is vertical, zero-point energy. A member may never have been made. Each ion has the lowest form that any start reached. Other isomers weren't searched for, and may lie lower. Thresholds of attachment aren't checked against measurements."], "members": [{"member": "e⁻ + PH(NEt2)2 → P(NEt2)2⁻ + H", "ωB97M-V": 2.61, "PBE0-D3(BJ)": 2.57, "r²SCAN-D4": 2.53, "B2GP-PLYP-D3(BJ)": 2.6}, {"member": "e⁻ + AsH(NEt2)2 → As(NEt2)2⁻ + H", "ωB97M-V": 1.93, "PBE0-D3(BJ)": 1.93, "r²SCAN-D4": 1.9, "B2GP-PLYP-D3(BJ)": 1.94}], "agreement": {"margin": 0.05, "all methods": {"on_each_member's_sign": {"agree": 2, "disagree": 0}, "on_each_pair's_order": {"agree": 1, "disagree": 0}}, "PBE0-D3(BJ) against ωB97M-V": {"on_each_member's_sign": {"agree": 2, "disagree": 0}, "on_each_pair's_order": {"agree": 1, "disagree": 0}, "mean_difference": -0.02, "mean_absolute_difference_as_percent_of_the_mean_size": 0.9, "mean_absolute_difference_in_changes_between_members_as_percent_of_their_mean_size": 5.9}, "r²SCAN-D4 against ωB97M-V": {"on_each_member's_sign": {"agree": 2, "disagree": 0}, "on_each_pair's_order": {"agree": 1, "disagree": 0}, "mean_difference": -0.055, "mean_absolute_difference_as_percent_of_the_mean_size": 2.4, "mean_absolute_difference_in_changes_between_members_as_percent_of_their_mean_size": 7.4}, "B2GP-PLYP-D3(BJ) against ωB97M-V": {"on_each_member's_sign": {"agree": 2, "disagree": 0}, "on_each_pair's_order": {"agree": 1, "disagree": 0}, "mean_difference": 0.0, "mean_absolute_difference_as_percent_of_the_mean_size": 0.4, "mean_absolute_difference_in_changes_between_members_as_percent_of_their_mean_size": 2.9}}}]}